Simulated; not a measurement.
{"formula": "Ca2SnSe4", "space_group": "Pbam", "property": "Mössbauer parameters", "of": {"nucleus": "119Sn"}, "method": {"name": "r²SCAN+rVV10", "program": "dft", "known_error": "In our tests its isomer shifts missed 27 measured ones by 0.12 mm/s on average, and its splittings were typically a quarter off, and too large for tin(II)."}, "notes": ["The parameters are for atoms at rest. Velocities are for the γ ray of 23.87 keV. The splitting has the sign of eQVzz, for the excited level's tabulated quadrupole moment Q of −132 mb (Stone, IAEA, INDC(NDS)-0833, 2021).", "The isomer shift is against CaSnO₃ or SnO₂, from the density at the nucleus by a straight line that is fitted to the measured shifts of 27 sites. How well it ranks similar crystals hasn't been tested.", "Spin–orbit coupling is left out, which can move the gradients at and beside Sn. In our tests it moved some heavy elements' by next to nothing, and Bi's in Bi₂Se₃ by over half."], "caution": "The crystal's structure or ground state is in some doubt; see the notes after the results.", "structure": {"cell": {"a": 7.417, "b": 11.839, "c": 4.124}, "sites": [["Ca", "4g", 0.0972, 0.3149, 0], ["Sn", "2b", 0, 0, 0.5], ["Se", "4g", 0.2383, 0.0517, 0], ["Se", "4h", 0.1245, 0.7928, 0.5]], "relaxed_in": "r²SCAN+rVV10", "starting_structure": "a calculated one from the Alexandria database"}, "values": {"sites": {"Sn": {"isomer_shift_mm_per_s": 1.45, "quadrupole_splitting_mm_per_s": 0.88, "Vzz_1e21_V_per_m2": -10.6, "asymmetry": 0.16, "Vzz_axis": "towards a neighbouring Se"}}}, "ground_state": {"method": "r²SCAN+rVV10", "program": "dft", "energy_above_hull_meV_per_atom": 49, "magnetic_order": "none"}, "notes_on_the_results": {"notes": ["By Löwdin's projections, Sn's valence shell holds 1.26 s and 2.03 p electrons, of which the p orbital along the axis of Vzz holds 0.70 electrons, and the two across it 0.67 each on average. These counts move charge from anions to cations, so they compare only between sites with like neighbours, and to about 0.03 electron. In our tests an imbalance of under 0.2 electron followed the gradient poorly. In a few test crystals an s electron was worth about +3.6 mm/s of shift, and a p electron −0.4.", "The remaining notes are on the crystal's structure and ground state.", "Another structure of this formula, one built by analogy with a form of Ca₂SiSe₄, in space group Pnma, lies 12 meV per atom below the crystal.", "In r²SCAN+rVV10, a gap as narrow as this crystal's is often half the real one, or less."]}, "run_times": {"this_property": ["r²SCAN+rVV10 single point with electric field gradients (14 atoms, 120 k-points): 35 s on 4 vCPUs (AMD EPYC).", "r²SCAN+rVV10 single point (14 atoms, 120 k-points): 49 s on 4 vCPUs (AMD EPYC).", "Together these used 5.6 vCPU-minutes."]}}